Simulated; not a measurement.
{"formula": "BaClF", "space_group": "P4/nmm", "property": "the elastic constants, and the bulk, shear and Young's moduli", "method": {"name": "small strains, starting from the crystal as relaxed in r²SCAN", "program": "VASP 6.6.1", "run_in": "r²SCAN", "as_run": ["VASP strained the relaxed crystal, in r²SCAN."], "in_general": "The cell is strained slightly along each independent direction, its atoms are relaxed, and the elastic constants are read from the stresses, in the ground state's own method and magnetic order. The moduli are Hill's means for a dense polycrystal at 0 K. They say how a perfect crystal gives at first, and nothing of when it yields or breaks. Our DFT code, VASP or ABINIT gives the forces and stresses, and our own scripts fit the constants to them. Outside our DFT code they also relax the atoms, and they correct VASP's stress for its cutoff."}, "notes": ["VASP strained the relaxed crystal, in r²SCAN."], "values": {"bulk_modulus_in_GPa": 46, "shear_modulus_in_GPa": 21, "Young's_modulus_in_GPa": 54}, "structure": {"origin_choice": 2, "cell": {"a": 4.405, "c": 7.238}, "sites": [["Ba", "2c", 0.25, 0.25, 0.2039], ["Cl", "2c", 0.25, 0.25, 0.6496], ["F", "2a", 0.75, 0.25, 0]], "relaxed_in": "r²SCAN", "starting_structure": "a measured one from the Crystallography Open Database"}, "notes_on_the_results": {"notes": ["Elastic constants in GPa (atoms relaxed under strains of about 1%, x along a and y in the plane of a and b): C₁₁ = 76.9, C₁₂ = 26.0, C₁₃ = 36.6, C₃₃ = 64.3, C₄₄ = 21.2, C₆₆ = 24.4.", "A polycrystal, by Hill's mean: bulk modulus 46.3 GPa, shear modulus 20.9 GPa, Young's modulus 54.4 GPa, Poisson's ratio 0.30."]}, "run_times": {"this_calculation": ["The learned potential PET-OMat, finite-difference Hessian to precondition DFT's relaxation, 4 runs (6 atoms): 8 to 9 s each on 4 vCPUs (Intel Xeon), summing to 33 s.", "VASP, r²SCAN relaxation in a fixed cell for the elastic constants, 2 runs (6 atoms, 128 k-points, 3 steps): 1.7 to 2.8 min each on 16 vCPUs.", "VASP, r²SCAN relaxation in a fixed cell for the elastic constants, 2 runs (6 atoms, 128 k-points, 2 steps): 3.2 min each on 4 vCPUs (AMD EPYC).", "Together these used 1.7 vCPU-hours."]}}